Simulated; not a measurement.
{"formula": "SrNi5P3", "space_group": "Cmcm", "property": "plasma frequency and Fermi velocity", "method": {"name": "r²SCAN", "program": "The DFT code and BoltzTraP2 26.3.1", "known_error": "In our tests on 28 metals, its plasma frequencies missed the measured ones by 13% in the median and were mostly too high, most of all in the magnets Fe and FeSn, at 1.7 and 2.6 times the measured."}, "notes": ["BoltzTraP2 interpolated the bands from 1085 irreducible k-points. The sums over the Fermi surface are at 300 K, without spin–orbit coupling. The plasma frequency is Drude's, unscreened. All electrons are taken to have one mean free path λ, which isn't calculated. Correlations that make electrons heavier are left out."], "values": {"plasma_frequency_eV": 2.63, "rms_fermi_velocity_1e5_m_per_s": 2.75, "resistivity_times_mean_free_path_1e-16_ohm_m2": 21.4, "lowest_plasma_frequency_eV": 2.15, "highest_plasma_frequency_eV": 3.21, "resistivity_times_mean_free_path_along_best_axis_1e-16_ohm_m2": 15.4, "resistivity_times_mean_free_path_along_worst_axis_1e-16_ohm_m2": 29.9}, "structure": {"cell": {"a": 3.587, "b": 11.677, "c": 11.522}, "sites": [["Sr", "4c", 0, 0.1627, 0.25], ["Ni", "4a", 0, 0, 0], ["Ni", "8f", 0, 0.1975, 0.5676], ["Ni", "8f", 0, 0.4506, 0.1449], ["P", "4c", 0, 0.8855, 0.25], ["P", "8f", 0, 0.381, 0.5365]], "relaxed_in": "r²SCAN", "starting_structure": "a calculated one from the Materials Project"}, "ground_state": {"method": "r²SCAN", "program": "dft", "energy_above_hull_meV_per_atom": 0, "magnetic_order": "none"}, "notes_on_the_results": {"notes": ["The plasma frequency is 3.21 eV along a, 2.41 along c and 2.15 along b, with a root mean square of 2.63. On their own k-mesh, these sums have 0.47 states per eV and atom at the Fermi level.", "The resistivity times λ is 15.4 × 10⁻¹⁶ Ω m² along a, 23.8 along c and 29.9 along b, with a harmonic mean of 21.4."]}, "run_times": {"this_property": ["r²SCAN single point with band energies, 3 runs (18 atoms, 192 k-points): from 43 s (bands at 68 k-points) to 73 s (bands at 320 k-points) on 4 vCPUs, summing to 3.0 min.", "r²SCAN single point with band energies, 4 runs (18 atoms, 192 k-points): from 23 s (bands at 165 k-points) to 50 s (bands at 543 k-points) on 16 vCPUs, summing to 2.3 min.", "r²SCAN single point with band energies (18 atoms, 192 k-points, bands at 320 k-points): 4 s on one H100 GPU.", "BoltzTraP2, band interpolation and Boltzmann transport, 4 runs (18 atoms): from 3 s (9 bands, 68 irreducible k-points) to 10 s (10 bands, 1,085 irreducible k-points) on 4 vCPUs (AMD EPYC), summing to 21 s.", "Together these used 51 vCPU-minutes and 4 s of an H100."]}}